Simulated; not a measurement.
{"step": "H in the O vacancy → the vacancy + H on a nearby anion, in a cell of charge +1", "site": "a vacancy of O", "place": "0.6 Å into the amorphous In₃GaZn₂O₈ from interface 2, amorphous In₃GaZn₂O₈ over amorphous Al₂O₃", "stack": "amorphous Al₂O₃ on amorphous In₃GaZn₂O₈", "series": ["the reactions of one O vacancy (at O135, a vacancy of O) in a stack of amorphous Al₂O₃ on amorphous In₃GaZn₂O₈, by the reagent", "the step H in the O vacancy → the vacancy + H on a nearby anion, in a cell of charge +1, at the O vacancy of amorphous In₃GaZn₂O₈ in a stack of amorphous Al₂O₃ on amorphous In₃GaZn₂O₈, by its depth at interface 2, amorphous In₃GaZn₂O₈ over amorphous Al₂O₃", "H in the O vacancy → the vacancy + H on a nearby anion, in a cell of charge +1, at the vacancy that O135 leaves in a stack of amorphous Al₂O₃ on amorphous InGa₃Zn₂O₈, and in stacks made from the same glass, by the channel's share of In among In and Ga"], "model": "The clean cell has 270 atoms and is 11.0 × 11.0 Å in the plane. It repeats 15 Å of amorphous In₃GaZn₂O₈ and 12 Å of amorphous Al₂O₃, with no vacuum. The periodic stack has 15 Å of amorphous In₃GaZn₂O₈ and 12 Å of amorphous Al₂O₃, with two abrupt interfaces and no hydrogen. Both glasses were melted and quenched together, with walls to keep their cations from mixing, on the learned potential NEP89, and then annealed on the learned potential PET-MAD, while a restraint kept the layers from polarising along the normal. This one was chosen from 8 that r²SCAN relaxed, by their energies, gaps, built-in fields and odd coordinations. It was quenched as InGaZnO₄, and In then replaced half of the Ga, evenly in depth and on the sites with more neighbours. r²SCAN aged it by keeping whichever of 882 local disturbances lowered it, and relaxed its atoms and its period at a fixed area. The glass rearranged on that replacement, with atoms moving by up to 2.1 Å, so a site may have other neighbours than in the InGaZnO₄ stack. It is one model of many possible local structures.", "method": "Plane-wave PAW DFT in our DFT code, with waves that fade out about a cutoff of 510 eV and end at 561, the one k-point (¼, ¼, ¼) and 0.01 eV of Gaussian smearing. A model of springs sketched routes for this step, with its possible partners and the sides from which they meet. A learned potential followed those, and proposed 4 routes. The meta-GGA r²SCAN took a single point at each one's top, and relaxed the ends of the lowest 2, with all atoms free in a fixed lattice. It ran a climbing-image nudged elastic band of five inner images on 2 of them, and the one with about the lowest top is given, with a preference for the named bonds and for low ends. The screened hybrid HSE06 then relaxed that route's ends and band again. The values in the double range-separated hybrid HISS are single points on HSE06's structures. A charge's periodic images are removed by this study's own solution of Komsa and Pasquarello's model for layered dielectrics. A band edge is the bulk's in the same functional, lined up by the potential in its layer. Every functional's start, top and end were solved with a search for lower electronic states. This is one step at one site of one model, and another mechanism can be lower. The energies have no vibrations, tunnelling or temperature.", "known_errors": "Against 10 measured activation energies of H₂'s reaction with dangling bonds and of the H's loss, with zero-point terms, HSE06 was 0.35 eV off on average (16% of their size). That missed our marks, but beat predicting no change between like cases. The others' mean misses were: HISS 0.36 eV (17%), r²SCAN 0.39 eV (18%). At the Si and Ge of a channel, its barriers counted from H₂ in the gas were on average 0.33 eV too low (21%), and its energies to free an H atom 0.48 eV too high (18%). Some of the measured barriers count from H₂ dissolved in the oxide, which could move that first error by 0.1 eV (6%) either way. Those are all in Si, SiGe, SiC or SiO₂, and no other material's, passivant's or step's energy was checked. In 162 cases drawn at random, a wider search from another seed found a top over 0.1 eV lower in r²SCAN for 11, by up to 1.05 eV (65% of its barrier). In 124 cases, VASP's r²SCAN barrier on the same structures differed by 0.01 eV on average (0.9%).", "notes": ["In r²SCAN another route's end, with the products placed otherwise, lies 0.21 eV under this one's, so the barrier from there is that much higher."], "conventions": "The reaction energy is the end's less the start's. Each is this route's own local minimum, with the reactants or the products side by side, and their lowest form can lie well under it. Atoms keep their numbers in the clean stack, but for added ones and the site's own H, which follow those, and z runs across the layers. Each near atom is given in one periodic image, so a bond may cross the cell's edge. An IAO charge is an atom's charge in our DFT code's intrinsic atomic orbitals. This thin cell's gap is wider than the bulk's, so it can hold a carrier on atoms that it would leave in a thick layer.", "bonds_in_HSE06": {"broken": ["In32–H271", "In34–O121", "Al181–H271"], "formed": ["In32–Al181", "O121–H271"]}, "barrier_eV": {"HSE06": 1.57, "HISS": 1.85, "r²SCAN": 1.51}, "reverse_barrier_eV": {"HSE06": 0.74, "HISS": 0.87, "r²SCAN": 0.51}, "reaction_energy_eV": {"HSE06": 0.83, "HISS": 0.98, "r²SCAN": 1.0}, "agreement_of_the_functionals": {"spread_of_the_barrier": "0.34 eV, or 22% of HSE06's barrier", "all_give_the_reaction_energy_one_sign": true}, "paths": {"HSE06": {"distance_along_it_angstrom": [0.0, 0.48, 1.15, 1.66, 2.12, 2.65, 2.88], "uncorrected_energy_eV": [0.0, 0.04, 0.7, 1.57, 1.03, 0.84, 0.83], "lengths_angstrom": {"Ga5–H271": [2.84, 2.73, 2.46, 2.28, 2.27, 2.32, 2.33], "In32–Al181": [3.46, 3.45, 3.3, 3.19, 3.08, 2.97, 2.96], "In32–H271": [2.05, 2.09, 2.33, 2.49, 2.68, 2.86, 2.9], "In34–O121": [2.31, 2.36, 2.61, 2.76, 2.86, 2.98, 3.02], "O121–H271": [2.85, 2.72, 2.01, 1.36, 1.01, 0.98, 0.97], "Al181–H271": [1.67, 1.67, 1.74, 2.04, 2.41, 2.72, 2.77]}}, "r²SCAN": {"distance_along_it_angstrom": [0.0, 0.71, 1.43, 2.24, 2.79, 3.32, 3.95], "uncorrected_energy_eV": [0.0, 0.01, 0.24, 1.52, 1.07, 1.0, 1.0], "lengths_angstrom": {"Ga5–H271": [2.84, 2.81, 2.54, 2.28, 2.29, 2.33, 2.33], "In32–Al181": [3.46, 3.47, 3.43, 3.23, 3.09, 3.02, 2.99], "In32–H271": [2.05, 2.06, 2.3, 2.56, 2.78, 2.91, 2.9], "In34–O121": [2.3, 2.31, 2.4, 2.65, 2.77, 2.87, 2.86], "O121–H271": [2.84, 2.82, 2.34, 1.34, 1.0, 0.98, 0.98], "Al181–H271": [1.67, 1.67, 1.66, 2.05, 2.49, 2.72, 2.74]}}}, "hydrogen's_vibrations_in_r²SCAN": {"moving_atoms_with_all_others_held": ["H271"], "harmonic_modes_per_cm": {"start": [684, 845, 1633], "top": ["1354i", 952, 1091], "end": [642, 980, 3296]}, "zero_point_energy_to_add_eV": {"barrier": {"H": -0.069, "D": -0.049}, "reverse_barrier": {"H": -0.178, "D": -0.126}, "reaction_energy": {"H": 0.109, "D": 0.077}}}, "rates": {"about": "Estimates as (kT/h) exp(−barrier/kT), with any zero-point term above, and with no entropy or tunnelling. They are for atoms that already lie as at that end, so the supply of a reactant isn't in them. A barrier under 0.15 eV has none, nor has a path with no top between its ends, or an end that is held or that lies over a dip. The isotope ratio is from the harmonic partition functions of the modes above. An error of 0.1 eV is a factor of 18 at 125 °C, and of 6 at 400 °C.", "forward at 125 °C": {"log10_per_second": {"HSE06": -6.1, "HISS": -9.6, "r²SCAN": -5.3}, "spread_in_decades": 4.3, "rate_over_that_with_D_for_every_moving_H": 2.0}, "forward at 400 °C": {"log10_per_second": {"HSE06": 1.9, "HISS": -0.2, "r²SCAN": 2.4}, "spread_in_decades": 2.6, "rate_over_that_with_D_for_every_moving_H": 1.6}, "reverse at 125 °C": {"log10_per_second": {"HSE06": 5.8, "HISS": 4.2, "r²SCAN": 8.7}, "spread_in_decades": 4.5, "rate_over_that_with_D_for_every_moving_H": 4.9}, "reverse at 400 °C": {"log10_per_second": {"HSE06": 8.9, "HISS": 8.0, "r²SCAN": 10.7}, "spread_in_decades": 2.7, "rate_over_that_with_D_for_every_moving_H": 2.6}}, "electrons_in_HSE06": {"gap of amorphous In₃GaZn₂O₈, eV": 2.26, "start": {"iao_charges": {"H271": -0.24, "Al181": 1.22, "Ga5": 1.05, "In32": 1.18, "O121": -0.96}}, "top": {"iao_charges": {"H271": 0.13, "Al181": 1.01, "Ga5": 1.06, "In32": 1.02, "O121": -0.9}, "localised orbitals over the valence edge of amorphous In₃GaZn₂O₈": [{"eV": 0.81, "spin": "both", "filling": 1.0, "largest_shares": {"H271": 0.24, "O121": 0.17, "Al181": 0.12, "In32": 0.09}}]}, "end": {"iao_charges": {"H271": 0.37, "Al181": 0.98, "Ga5": 1.07, "In32": 0.82, "O121": -0.85}, "localised orbitals over the valence edge of amorphous In₃GaZn₂O₈": [{"eV": 1.07, "spin": "both", "filling": 1.0, "largest_shares": {"In32": 0.21, "Al181": 0.2, "H271": 0.09, "O256": 0.07}}]}}, "ends_in_HSE06": {"start": [{"atom": "H271", "bonds_angstrom": {"Al181": 1.672, "In32": 2.048}, "bond_angles_degrees": [136.6]}, {"atom": "Al181", "bonds_angstrom": {"H271": 1.672, "O114": 1.733, "O208": 1.754, "O194": 1.773}, "bond_angles_degrees": [102.6, 105.1, 105.7, 111.1, 115.9, 116.1]}, {"atom": "Ga5", "bonds_angstrom": {"O121": 1.852, "O257": 1.866, "O96": 1.88, "O89": 1.922}, "bond_angles_degrees": [77.9, 104.4, 107.4, 115.9, 122.9, 124.7]}, {"atom": "In32", "bonds_angstrom": {"H271": 2.048, "O256": 2.091, "O209": 2.12, "O80": 2.149, "O257": 2.293, "O109": 2.302}}, {"atom": "O121", "bonds_angstrom": {"Ga5": 1.852, "Zn48": 1.944, "In34": 2.307}, "bond_angles_degrees": [91.0, 116.5, 152.4]}], "end": [{"atom": "H271", "bonds_angstrom": {"O121": 0.975}}, {"atom": "Al181", "bonds_angstrom": {"O114": 1.754, "O208": 1.772, "O194": 1.808, "In32": 2.958}, "bond_angles_degrees": [84.9, 102.4, 103.7, 109.7, 122.1, 128.7]}, {"atom": "Ga5", "bonds_angstrom": {"O257": 1.82, "O96": 1.863, "O89": 1.881, "O121": 1.94}, "bond_angles_degrees": [79.8, 100.8, 110.0, 111.2, 114.3, 137.2]}, {"atom": "In32", "bonds_angstrom": {"O256": 2.185, "O209": 2.221, "O109": 2.324, "O80": 2.366, "O257": 2.466, "Al181": 2.958}}, {"atom": "O121", "bonds_angstrom": {"H271": 0.975, "Ga5": 1.94, "Zn48": 2.036}, "bond_angles_degrees": [100.7, 109.5, 127.2]}]}, "near_atoms_in_HSE06_angstrom": {"start": {"H271": [-0.56, 0.62, -0.62], "O121": [0.51, -1.29, 1.21], "Al181": [0.45, 1.22, -1.81], "Ga5": [-0.28, -2.17, -0.21], "In32": [-2.58, 0.45, -0.32], "O256": [-2.12, 0.22, 1.71], "O257": [-2.09, -1.78, -0.05], "Zn48": [2.45, -1.33, 1.28], "O194": [1.49, 0.04, -2.62], "O114": [1.51, 2.43, -1.18], "Zn58": [-1.94, -1.82, 2.03], "O73": [-1.03, -0.53, -3.06], "O89": [0.57, -2.5, -1.91], "In34": [0.42, -0.14, 3.2], "O231": [0.11, 1.87, 2.81], "O208": [-0.67, 2.09, -2.85], "Al160": [0.48, -1.32, -3.22], "O93": [3.26, -1.91, -0.39], "O109": [-2.79, 2.64, 0.35], "Al166": [-1.93, 0.89, -3.36], "O96": [-0.11, -4.05, -0.22], "In9": [2.35, -3.59, -1.08], "O243": [0.83, -2.02, 4.25], "O118": [-2.01, -3.67, -2.28], "Al143": [-0.36, -4.55, -2.0]}, "top, those over 0.1 Å from the start": {"H271": [0.0, 0.0, 0.0], "O121": [0.47, -1.0, 0.79], "Al181": [0.42, 1.1, -1.67], "Ga5": [-0.36, -2.21, -0.4], "In32": [-2.41, 0.49, -0.34], "Zn48": [2.41, -1.24, 1.19], "O73": [-1.04, -0.63, -3.1], "O89": [0.57, -2.6, -2.02], "In34": [0.41, -0.01, 3.36], "O208": [-0.65, 2.0, -2.78]}, "end, those over 0.1 Å from the start": {"H271": [0.32, -0.31, 0.61], "O121": [0.56, -1.22, 0.86], "Al181": [0.35, 1.15, -1.74], "Ga5": [-0.4, -2.24, -0.48], "In32": [-2.24, 0.59, -0.42], "Zn48": [2.56, -1.3, 1.27], "O114": [1.47, 2.36, -1.13], "O73": [-1.06, -0.6, -3.2], "O89": [0.57, -2.57, -2.05], "In34": [0.48, 0.07, 3.59], "O208": [-0.63, 2.04, -2.92], "O243": [0.83, -1.93, 4.31]}}, "other_routes_in_r²SCAN": ["Its top lies 0.23 eV over the given one's."], "run_times": ["r²SCAN relaxation in our DFT code (270 atoms): 64 s on 16 vCPUs (AMD EPYC).", "r²SCAN single point with a search for lower states in our DFT code, 4 runs (270 atoms): 129 to 269 s each on 16 vCPUs (AMD EPYC).", "sketches of the reaction's routes from a model of springs, 2 runs: 5 to 7 s each on 2 vCPUs (AMD EPYC).", "searches for saddles and their ends with a learned potential, and not DFT, 2 runs (270 atoms): 35 to 71 s each on one shared H100.", "r²SCAN single point in our DFT code, 15 runs (270 atoms): 51 to 93 s each on 16 vCPUs (AMD EPYC, Intel Xeon).", "r²SCAN relaxation of a reaction's end in our DFT code, 26 runs (270 atoms): 95 to 290 s each on 16 vCPUs (AMD EPYC).", "r²SCAN elastic band in our DFT code, 4 runs (270 atoms): 844 to 1,149 s each on 16 vCPUs (AMD EPYC).", "HSE06 relaxation in our DFT code (270 atoms): 32 s on one H200.", "HSE06 single point with a search for lower states in our DFT code (270 atoms): 598 s on 32 vCPUs (AMD EPYC).", "HSE06 relaxation of a reaction's end in our DFT code (270 atoms): 20 s on one H200.", "HSE06 relaxation of a reaction's end in our DFT code (270 atoms): 22 s on one H100.", "HSE06 elastic band in our DFT code (270 atoms): 113 s on one H200.", "HSE06 single point with a search for lower states in our DFT code (270 atoms): 44 s on one H200.", "HSE06 single point with a search for lower states in our DFT code, 2 runs (270 atoms): 41 to 42 s each on one H100.", "HISS single point with a search for lower states in our DFT code, 2 runs (270 atoms): 62 to 65 s each on one H200.", "HISS single point with a search for lower states in our DFT code (270 atoms): 909 s on 32 vCPUs (Intel Xeon).", "HISS single point with a search for lower states in our DFT code (270 atoms): 61 s on one H100.", "r²SCAN displacements of hydrogen in our DFT code, 3 runs (270 atoms): 233 to 256 s each on 16 vCPUs (AMD EPYC).", "search of the reaction's routes with the learned potential PET-MAD (270 atoms): 1,560 s on 16 vCPUs (AMD EPYC)."]}